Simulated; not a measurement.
{"formula": "Fe2VSe4", "space_group": "C2/m", "property": "magnetic moments under pressure", "method": {"name": "r²SCAN, from cells of slightly less and more volume with the shape and atoms relaxed, at 0 K", "program": "dft", "known_error": "In our tests of r²SCAN on three strongly magnetic metals, the net moment's fall with pressure was within 12% of the measured one in two of them, but three times too small in YFe₂, and in 29 crystals whose d ln m/d ln V was 1 or more, another meta-GGA found no magnetic order in half, and typically differed by a factor of two in the rest."}, "notes": ["The remaining notes are on the crystal's structure and ground state.", "Without a U, r²SCAN can turn an insulating sulfide or selenide with moments into a metal, as r²SCAN did GaV₄S₈ in our tests, though most such metals had no gap in HSE06 either.", "r²SCAN can give a metal moments that are too large, or that the real one lacks, and can choose the wrong order."], "caution": "Some of these results are doubtful; see the notes after them.", "structure": {"cell": {"a": 14.713, "b": 3.462, "c": 7.011, "beta": 126.35}, "sites": [["Fe", "4i", 0.2362, 0, 0.3243], ["V", "2a", 0, 0, 0], ["Se", "4i", 0.1169, 0, 0.462], ["Se", "4i", 0.3721, 0, 0.0062]], "relaxed_in": "r²SCAN", "starting_structure": "a calculated one from the Materials Project"}, "values": {"log_moment_slope_with_log_volume": 0.1, "hydrostatic_bulk_modulus_GPa": null}, "ground_state": {"method": "r²SCAN", "program": "dft", "energy_above_hull_meV_per_atom": 79, "magnetic_order": "antiferromagnetic"}, "notes_on_the_results": {"notes": ["With 2% less and more volume (steps of 0.02 in ln V), and the shape and atoms relaxed, in the same magnetic order, the pressure changes by +0.45 and −0.35 GPa, which is a bulk modulus of 19.9 GPa. Each 1% of volume changes a by 0.71%, b by 0.04% and c by 0.76%, and the angles too. Since layers, chains and molecules are too easily squeezed without dispersion forces, that modulus can't be trusted, and nor can a slope per GPa, so neither counts as a result.", "The integral of the spin density's size, which is 1.35 μB per atom, changes by −0.22% when squeezed and by +0.19% when stretched, so d ln m/d ln V is 0.10.", "The remaining notes are on the crystal's structure and ground state.", "Another structure of this formula, one from the Materials Project in space group Cm, lies 12 meV per atom below the crystal.", "In its magnetic order, a distortion strains the crystal by up to 0.8% and shifts atoms by up to 0.07 Å, which is averaged out in the structure that is given."]}, "run_times": {"this_property": ["r²SCAN relaxation in a fixed cell, 11 runs (14 atoms, 336 k-points, spin-polarised): from 50 s (1 step) to 1.8 min (5 steps) on 16 vCPUs (AMD EPYC), summing to 15 min."]}}